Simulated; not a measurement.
{"formula": "Ba2YInO5", "space_group": "Cmc2_1", "property": "Seebeck coefficient against doping and temperature", "of": {"carriers": "holes"}, "method": {"name": "Boltzmann equation at a constant relaxation time, on r²SCAN's bands with spin–orbit coupling", "program": "The DFT code and BoltzTraP2 26.3.1", "known_error": "In our only tests with gaps over 1 eV in r²SCAN, on three oxides and TiCoSb, whose gaps reach 2.2 eV, it fell short of all 14 measured coefficients, typically by a third. Our checks add no k-points between the lines that a note describes, so a value can occasionally be off by several times what they show, above all where many bands cross near an edge, as in a supercell."}, "notes": ["Each mass is that of one parabolic band with as many holes and the same conductivity or Seebeck coefficient.", "The values without an axis are for grains of all orientations side by side.", "While one sign of carrier conducts, the coefficient depends on how the relaxation time changes with energy, and not on its length. The second set of values has scattering in proportion to the density of states, which in doped crystals missed measurements by more, nearly always falling short, and sometimes had the wrong sign.", "Doping only moves the Fermi level in the static crystal's bands, which is crude at 10²¹ per cm³. Phonon drag and polarons are left out, and whether the crystal can be so doped or so heated isn't calculated.", "The remaining notes are on the crystal's structure and ground state.", "The gap in r²SCAN is typically 20 to 30% too narrow, by our tests."], "caution": "Some of these results are doubtful; see the notes after them.", "values": {"net_doping_per_cm3": [1e+18, 1e+19, 1e+20, 1e+21], "seebeck_coefficient_microvolt_per_K": {"300 K": [695, 497, 305, 150], "600 K": [820, 621, 424, 234], "900 K": [871, 672, 474, 279]}, "seebeck_coefficient_with_scattering_by_density_of_states_microvolt_per_K": {"300 K": [597, 399, 204, 36], "600 K": [725, 527, 330, 144], "900 K": [796, 598, 400, 209]}, "seebeck_coefficient_by_axis_microvolt_per_K": {"a": {"300 K": [713, 515, 321, 156], "600 K": [831, 633, 435, 245], "900 K": [884, 686, 488, 292]}, "b": {"300 K": [710, 513, 324, 188], "600 K": [842, 644, 446, 255], "900 K": [879, 681, 482, 285]}, "c": {"300 K": [676, 479, 286, 125], "600 K": [795, 596, 399, 210], "900 K": [850, 652, 454, 259]}}, "conductivity_over_relaxation_time_1e18_per_ohm_m_s": {"300 K": [0.0036, 0.036, 0.34, 2.4], "600 K": [0.0018, 0.018, 0.17, 1.6], "900 K": [0.0013, 0.013, 0.13, 1.2]}, "conductivity_over_relaxation_time_by_axis_1e18_per_ohm_m_s": {"a": {"300 K": [0.0035, 0.035, 0.34, 2.6], "600 K": [0.0019, 0.019, 0.19, 1.8], "900 K": [0.0015, 0.015, 0.15, 1.4]}, "b": {"300 K": [0.0022, 0.021, 0.2, 1.5], "600 K": [0.0013, 0.013, 0.13, 1.2], "900 K": [0.001, 0.01, 0.1, 0.98]}, "c": {"300 K": [0.0051, 0.05, 0.47, 3.0], "600 K": [0.0021, 0.021, 0.2, 1.8], "900 K": [0.0013, 0.013, 0.13, 1.2]}}, "fermi_level_below_the_valence_band_top_eV": {"300 K": [-0.15, -0.09, -0.03, 0.04], "600 K": [-0.38, -0.26, -0.14, -0.01], "900 K": [-0.63, -0.45, -0.27, -0.08]}, "conductivity_mass_in_electron_masses": {"300 K": [7.9, 7.9, 8.4, 12], "600 K": [16, 16, 16, 18], "900 K": [22, 22, 22, 23]}, "seebeck_mass_in_electron_masses": {"300 K": [4.8, 4.8, 4.9, 6.1], "600 K": [6.2, 6.2, 6.3, 6.4], "900 K": [6.2, 6.2, 6.2, 6.2]}, "highest_power_factor_over_relaxation_time_1e10_W_per_m_K2_s": {"300 K": 5.3, "600 K": 8.7, "900 K": 9.5}, "doping_at_that_power_factor_per_cm3": {"300 K": 1e+21, "600 K": 1e+21, "900 K": 1e+21}, "seebeck_coefficient_at_that_power_factor_microvolt_per_K": {"300 K": 150, "600 K": 234, "900 K": 279}, "gap_of_these_bands_eV": 3.08}, "structure": {"cell": {"a": 3.579, "b": 14.394, "c": 11.633}, "sites": [["Ba", "4a", 0, 0.1033, 0], ["Ba", "4a", 0, 0.1434, 0.3968], ["Y", "4a", 0, 0.2171, 0.6766], ["In", "4a", 0, 0.4766, 0.2319], ["O", "4a", 0, 0.055, 0.6467], ["O", "4a", 0, 0.2782, 0.0497], ["O", "4a", 0, 0.3186, 0.2963], ["O", "4a", 0, 0.3722, 0.6927], ["O", "4a", 0, 0.4912, 0.9044]], "relaxed_in": "r²SCAN", "starting_structure": "a calculated one from the Alexandria database"}, "ground_state": {"method": "r²SCAN", "program": "dft", "energy_above_hull_meV_per_atom": 41, "magnetic_order": "none"}, "notes_on_the_results": {"notes": ["The holes are so heavy that they may hop rather than move in bands, which the calculation assumes.", "The bands have a gap of 3.08 eV, against a gap of 3.08 eV without spin–orbit coupling.", "Within 0.3 eV of their top, the valence bands have maxima at Γ (one valley), at a point near k = (0.27, 0.01, 0) (2 valleys, 0.07 eV lower), at the zone-boundary point k = (0, 1, 0.5) (one valley, 0.08 eV lower), at the zone-boundary point k = (0.5, 0.5, 0) (2 valleys, in one spin–orbit branch, 0.11 eV lower) and further off at other points. Here k is in the reciprocal axes of the conventional cell. Valleys with a barrier of under 15 meV between them count as one. Where the coupling parts the spins, a valley that is named for a point may lie beside it. Where two bands cross, the interpolation can make the crossing look like a valley.", "The sums count the calculated bands' states within 1.2 eV of the band edges, with BoltzTraP2's limit on the Fermi function's argument (fd._FD_XMAX) set to 60. For the second set, our script finds the mean squared velocity at each energy in bins of 0.005 meV, on up to eight randomly shifted k-meshes.", "BoltzTraP2 interpolated the bands from 504 k-points that symmetry leaves distinct, and misses further points near the edges by about 1 meV. The crystal's lattice planes lie up to 11.6 Å apart, so each k-point near a band edge was put on a line of 16 across the zone, at right angles to those planes. As a check, the sums were repeated with lines of half as many, and with a Fourier series that is smoother from one line to the next, each time with other random shifts. That changes the given tables of Seebeck coefficients and conductivities by 5% or less, with a coefficient's size taken as at least 86 μV/K and at most 500.", "The highest power factor is sought among the dopings of 10¹⁷ to 10²¹ per cm³ that give the coefficient the carriers' own sign, and leave the Fermi level within 0.5 eV of the gap. At 300, 600 and 900 K it is still rising at one of those limits."]}, "run_times": {"this_property": ["r²SCAN+SOC single point with band energies, 3 runs (18 atoms, 40 k-points): from 67 s (bands at 27 k-points) to 78 s (bands at 53 k-points) on 16 vCPUs (Intel Xeon), summing to 3.6 min.", "r²SCAN+SOC single point with band energies, 2 runs (18 atoms, 40 k-points, bands at 203 k-points): 11 to 16 min each on 16 vCPUs (Intel Xeon).", "BoltzTraP2, band interpolation and Boltzmann transport, 3 runs (18 atoms, 44 bands): from 96 s (272 irreducible k-points) to 1.9 min (504 irreducible k-points) on 4 vCPUs (AMD EPYC), summing to 5.4 min.", "BoltzTraP2, band interpolation and search for valleys (18 atoms, 44 bands, 104 irreducible k-points): 5 s on 4 vCPUs (AMD EPYC).", "Together these used 8.4 vCPU-hours."]}}